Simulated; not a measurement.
{"formula": "Mg2ZnCrN4", "space_group": "I-42m", "property": "refractive index and optical absorption", "method": {"name": "r²SCAN by independent particles, moved to HSE06's gap, without excitons, local fields, phonons or spin–orbit coupling", "program": "dft", "known_error": "In our tests on 54 crystals with direct gaps over 1.2 eV, it missed the refractive index measured below the gap by 3% on average, while Abbe numbers were about a quarter too high, and absorption near the edge was often only half the measured."}, "notes": ["The onsets share the error of HSE06's gap. In our tests on eight compounds of Cr, Fe, Co or Ni without moments, HSE06's gap was always wider than the measured one, by 0.5 to 2.3 eV, about as much as it lay above plain r²SCAN's.", "Coordinates of k are in the reciprocal axes of the conventional cell."], "caution": "Some of these results are doubtful; see the notes after them.", "values": {"refractive_index_at_long_wavelengths": 2.57, "electronic_permittivity": 6.59, "refractive_index_at_589_nm": 2.82, "refractive_index_at_589_nm_by_polarisation": {"across c": 2.92, "along c": 2.61}, "birefringence_at_long_wavelengths": 0.206, "birefringence_at_589_nm": 0.312, "abbe_number": null, "onset_of_direct_absorption_at_1_per_μm_eV": 2.83, "onset_above_band_gap_eV": 0.92, "onset_of_direct_absorption_at_10_per_μm_eV": 2.87, "direct_absorption_at_589_nm_per_μm": 0, "efficiency_of_an_ideal_solar_cell_0.5_μm_thick_by_direct_absorption_percent": 4.1}, "structure": {"cell": {"a": 4.562, "c": 9.011}, "sites": [["Mg", "4d", 0, 0.5, 0.25], ["Zn", "2a", 0, 0, 0], ["Cr", "2b", 0, 0, 0.5], ["N", "8i", 0.221, 0.221, 0.3895]], "relaxed_in": "r²SCAN", "starting_structure": "a calculated one from the Alexandria database"}, "ground_state": {"method": "r²SCAN", "program": "dft", "energy_above_hull_meV_per_atom": 37, "magnetic_order": "none"}, "notes_on_the_results": {"notes": ["Every transition is moved up by 0.90 eV, which makes the least direct gap 2.83 eV, as in HSE06. The band gap in HSE06 is 1.91 eV, and without phonons nothing is absorbed between the two.", "The transition across r²SCAN's least direct gap, at a point near k = (0.11, 0, 0.94), is weak: its Kane energy 2|p|²/m is 0.32 eV, as a mean over polarisations (0.44 across c and 0.07 along c). No transition at that point up to 3.0 eV higher has a mean Kane energy of 1 eV. But absorption is strong just above that gap, so the transition across the least direct gap doesn't describe the edge.", "Up to 10 eV, the mean ε₂, smoothed, has peaks of 7.4 at 3.7 eV, 9.2 at 5.9 eV and 3.8 at 9.0 eV.", "The mean index rises by 0.3064 from 656 to 486 nm, for an Abbe number of 5.9, which doesn't count, since with phonons the crystal would absorb some of that light across its indirect gap.", "Sunlight (AM1.5G) offers 16.7 mA/cm² above the band gap of 1.91 eV, of which a film 500 nm thick on a mirror, with no reflection at its front, absorbs 2.9 by direct transitions. With only the radiative loss of a perfect absorber with that gap, a film's efficiency would be 4.1%. With so indirect a gap a real film also absorbs with a phonon's help, as silicon does, and could be far more efficient.", "The remaining notes are on the crystal's structure and ground state.", "At its size, the gap in r²SCAN is typically 20 to 40% too narrow, by our tests, and can be under half the real one."]}, "run_times": {"this_property": ["HSE06 single point with band energies (8 atoms, 147 k-points, bands at 8 k-points): 22 s on 16 vCPUs (AMD EPYC).", "r²SCAN single point with independent-particle optics, 2 runs (8 atoms, 200 k-points): 12 s (1 k-point for the optics, 17 empty bands) and 88 s (28 empty bands) on 4 vCPUs (AMD EPYC).", "Together these used 13 vCPU-minutes."]}}